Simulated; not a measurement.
{"series": "Co(PF3)*, on the clean faces of conductors", "what_changes": "the face", "about": "These values are gathered from the members' own records, and the series may have further members that aren't given here. A pair of members is compared in the methods that have both. The methods disagree on it if two put it in opposite orders, each by more than any stated margin, and it's otherwise too close to tell if one is within that margin. Signs are counted likewise. A percentage is null where the mean size is within the margin. Agreement between methods doesn't show that they're right.", "quantities": [{"quantity": "the energy of Co(solid) + 3 HF(g) + PH3(g) → Co(PF3)* + 3 H2(g), in eV", "methods_and_checks": ["Plane-wave PAW DFT. rev-vdW-DF2 made the structures and vibrations, from starts that learned potentials proposed, and r²SCAN+rVV10, optB88-vdW and RPBE are single points on those structures. optB88-vdW is close kin to rev-vdW-DF2, so their agreement shows little, and RPBE has no dispersion, so it binds large fragments too weakly. A star marks what is adsorbed. Each fragment is alone in its cell on a clean face, where a film that grows is crowded and rough. Energies are electronic, with no zero-point energy unless they say so. Against 9 binding energies of H, O and small molecules on Ru, Rh and Ir, derived from measurements, the mean absolute error was 0.33 eV (29% of the mean size) in rev-vdW-DF2, 0.49 (43%) in r²SCAN+rVV10, 0.33 (29%) in optB88-vdW and 0.29 (25%) in RPBE. In rev-vdW-DF2, all of them were too strong. RPBE's error is mostly that of NH₃ and two alkanes, which it binds too weakly or not at all. In rev-vdW-DF2, 7 differences between them of over 0.2 eV (0.61 on average) were 25% off, and 100% had the right sign. So rev-vdW-DF2 missed our pass mark (0.2 eV and 25%, with differences under 50% off and 85% right in sign). Trends between faces are barely tested. No measured case had a halogen, a precursor or a large ligand, or was on Mo or a compound. In all 26 whole reactions that were checked against tabulated enthalpies (of metal halides, carbonyls and RuO₄), all four methods put the way from the gaseous precursor to the film too far uphill, by a mean 1.6 to 1.9 eV a molecule (47% to 57% of the mean size). Their spread doesn't show this error, and how it's shared among the steps is unknown."], "members": [{"member": "Co(0001)", "note": "It has a ligand that touches its Co only by another atom than the usual P, which is 3.18 Å away. It is 0.36 eV higher in rev-vdW-DF2 in the lowest pose found with no bond past the usual limit. In DFT 2 of its 6 starts didn't stay whole, and the lowest of those became Co(PF2)F*, so this minimum may be a high and short-lived one, whose energy is no guide to how strongly the face binds it.", "rev-vdW-DF2": -1.78, "r²SCAN+rVV10": -2.12, "optB88-vdW": -1.96, "RPBE": -0.73}, {"member": "CoSi₂(110)", "rev-vdW-DF2": -3.84, "r²SCAN+rVV10": -4.14, "optB88-vdW": -3.84, "RPBE": -2.95}, {"member": "CoSi₂(111)", "rev-vdW-DF2": -3.41, "r²SCAN+rVV10": -3.55, "optB88-vdW": -3.51, "RPBE": -2.7}], "agreement": {"margin": 0.05, "all methods but RPBE": {"on_each_member's_sign": {"agree": 3, "disagree": 0}, "on_each_pair's_order": {"agree": 3, "disagree": 0}}, "all methods": {"on_each_member's_sign": {"agree": 3, "disagree": 0}, "on_each_pair's_order": {"agree": 3, "disagree": 0}}, "r²SCAN+rVV10 against rev-vdW-DF2": {"on_each_member's_sign": {"agree": 3, "disagree": 0}, "on_each_pair's_order": {"agree": 3, "disagree": 0}, "mean_difference": -0.26, "mean_absolute_difference_as_percent_of_the_mean_size": 8.6, "mean_absolute_difference_in_changes_between_members_as_percent_of_their_mean_size": 9.7}, "optB88-vdW against rev-vdW-DF2": {"on_each_member's_sign": {"agree": 3, "disagree": 0}, "on_each_pair's_order": {"agree": 3, "disagree": 0}, "mean_difference": -0.0933, "mean_absolute_difference_as_percent_of_the_mean_size": 3.1, "mean_absolute_difference_in_changes_between_members_as_percent_of_their_mean_size": 8.7}, "RPBE against rev-vdW-DF2": {"on_each_member's_sign": {"agree": 3, "disagree": 0}, "on_each_pair's_order": {"agree": 3, "disagree": 0}, "mean_difference": 0.883, "mean_absolute_difference_as_percent_of_the_mean_size": 29.3, "mean_absolute_difference_in_changes_between_members_as_percent_of_their_mean_size": 16.5}}}]}